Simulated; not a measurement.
{"formula": "Y4ScMg3", "space_group": "P4/mmm", "property": "altermagnetism and spin splitting", "method": {"name": "r²SCAN", "program": "dft", "known_error": "Its classing of a given order agreed with a second analysis for all 137 antiferromagnets in our tests, so it is as sure as the calculated order and structure."}, "caution": "The crystal's structure or ground state is in some doubt; see the notes after the results.", "structure": {"cell": {"a": 3.75, "c": 16.017}, "sites": [["Y", "2g", 0, 0, 0.13], ["Y", "2g", 0, 0, 0.378], ["Sc", "1c", 0.5, 0.5, 0], ["Mg", "1d", 0.5, 0.5, 0.5], ["Mg", "2h", 0.5, 0.5, 0.255]], "relaxed_in": "r²SCAN", "starting_structure": "a calculated one from the Alexandria database"}, "values": {"is_altermagnet": false, "largest_spin_moment_within_a_sphere_μB": 0.28}, "ground_state": {"method": "r²SCAN", "program": "dft", "energy_above_hull_meV_per_atom": 22, "magnetic_order": "antiferromagnetic"}, "notes_on_the_results": {"notes": ["In the calculated order, spins are parallel out to 3.75 Å, and opposed in all of the Y2–Y2 pairs at 3.91 Å and in all of the Y1–Y2 pairs at 3.97 Å. An element's sites are numbered as they come in the structure. The real crystal's pattern can be another.", "It isn't an altermagnet, since an inversion takes one spin's atoms to the other's, which makes the two spins' bands the same at every k-point. None of the orders that were searched is one.", "The remaining notes are on the crystal's structure and ground state.", "DFT often gives a metal weak moments that the real one lacks, so this one's may not be real."]}}